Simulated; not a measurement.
{"formula": "MgHgSe2", "space_group": "Pmn2_1", "property": "large polarons", "method": {"name": "r²SCAN+rVV10, by Fröhlich's model and Feynman's solution of it, from the band masses, the Born charges and the vibrations at Γ, with the response to a field in r²SCAN", "program": "dft", "known_error": "In our tests on six simple semiconductors and halides, the electrons' coupling lay within 20% of the value that follows from measurements in five (listed by Devreese, arXiv:cond-mat/0004497) and was half of it in CuCl (whose measured phonon we took from memory), and holes, edges of d or f bands and compounds of Pb, Bi or Po weren't tested."}, "notes": ["Spin–orbit coupling is left out. Where an edge is made of the levels of Hg or Se, other than s levels, it can change that carrier's mass severalfold, and the other values change with the mass.", "Masses are in electron masses, at the polar phonons' energy from each band edge, and α is the Fröhlich coupling. The model leaves out short-range forces, which can trap a carrier whatever its α.", "The remaining notes are on the crystal's structure and ground state.", "Without spin–orbit coupling, a narrow gap in r²SCAN+rVV10 of a compound of Sb, Te, Hg or Tl can be too wide as well as too narrow."], "caution": "Some of these results are doubtful; see the notes after them.", "values": {"electron_frohlich_coupling": null, "electron_polaron_binding_meV": null, "electron_polaron_mass_m_e": null, "hole_frohlich_coupling": null, "hole_polaron_binding_meV": null, "hole_polaron_mass_m_e": null, "mean_longitudinal_polar_phonon_meV": null}, "structure": {"cell": {"a": 4.292, "b": 7.333, "c": 6.979}, "sites": [["Mg", "2a", 0, 0.0803, 0], ["Hg", "2a", 0, 0.4085, 0.4966], ["Se", "2a", 0, 0.0663, 0.3677], ["Se", "2a", 0, 0.4105, 0.8789]], "relaxed_in": "r²SCAN+rVV10", "starting_structure": "a calculated one from the Alexandria database"}, "ground_state": {"method": "r²SCAN+rVV10", "program": "dft", "energy_above_hull_meV_per_atom": 35, "magnetic_order": "none"}, "notes_on_the_results": {"notes": ["A polar vibration is so soft that the coupling depends on small errors in the forces. The lowest polar one lies at 27 cm⁻¹, and its kinetic energy is 67% Hg and 29% Se. Adding (2.5 meV)² to the square of each vibration's energy changes the coupling by more than our limit of 8%.", "ε∞ is 6.69 and ε₀ is 12.1, and 1/ε∞ − 1/ε₀, as a mean over directions, is 0.0669. The longitudinal polar modes that screen most lie between 6 and 38 meV. One mean stands for them only roughly. Of all this, only ε∞ counts as a value.", "Electrons, at Γ: the conductivity mass is 0.12, and α uses ⟨√m⟩² = 0.12. Summed over the polar modes, α is 0.65, and with a mean phonon of 20 meV the length √(ħ/2mω) is 40.3 Å. The polaron is bound by 12.9 meV, and its mass is 0.13. None of these numbers for the electrons counts as a value, since they rest on that soft vibration.", "Holes, at Γ: the conductivity mass is 0.30, and α uses ⟨√m⟩² = 0.51. Summed over the polar modes, α is 1.33, and with a mean phonon of 20 meV the length √(ħ/2mω) is 19.3 Å. The polaron is bound by 27.2 meV, and its mass is 0.48. With the band's anisotropy, the coupling is taken to add to the polaron's mass as α = 2.40 would in a round band. By direction and band, the masses run from about 0.094 to 2.6 or more, so one mass stands for them only roughly. None of these numbers for the holes counts as a value, since they rest on that soft vibration.", "The lowest vibration at Γ, at 17 cm⁻¹, is too near zero to tell whether the crystal would distort.", "With so narrow a calculated gap, ε∞ and a light band's mass can be far off, and the polarons' values with them."]}, "run_times": {"this_property": ["r²SCAN+rVV10 finite-difference Γ-point phonons with their ground state (8 atoms, 108 k-points): 78 s on 16 vCPUs (AMD EPYC).", "r²SCAN DFPT permittivity and Born charges with their ground state (8 atoms, 108 k-points, 256-point k-mesh for the density and further k-points of its own for the field's response): 64 s on 16 vCPUs (AMD EPYC).", "r²SCAN+rVV10 single point with band energies (8 atoms, 108 k-points, bands at 56 k-points): 28 s on 4 vCPUs (Intel Xeon).", "Together these used 40 vCPU-minutes."]}}